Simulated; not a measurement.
{"formula": "FeBr2", "space_group": "C2/m", "property": "magnetocrystalline anisotropy and orbital moments", "method": {"name": "r²SCAN with spin–orbit coupling, by second variation with a local stand-in for r²SCAN's exchange–correlation kernel in the spins' response", "program": "dft", "known_error": "On insulators with first-row d³ or high-spin d⁵ ions in our tests, it missed the measured anisotropy by up to 0.35 meV per magnetic atom."}, "notes": ["These values belong to the calculated collinear order, which may well not be the real one, and another order would have others.", "The finest k-mesh has 1,920 points, with 93 empty bands and a smearing of 0.1 eV.", "The remaining notes are on the crystal's structure and ground state.", "In our tests on five chlorides and bromides, the gap in r²SCAN with a U was up to 1.5 eV too narrow.", "r²SCAN+U+rVV10 can choose the wrong magnetic order, or give one to a crystal that really has none.", "With a U, an order of the d orbitals can distort a crystal far more than it really does."], "caution": "Some of these results are doubtful; see the notes after them.", "values": {"anisotropy_constant_MJ_per_m3": null}, "structure": {"cell": {"a": 6.598, "b": 3.729, "c": 6.219, "beta": 90.11}, "sites": [["Fe", "2a", 0, 0, 0], ["Br", "4i", 0.3339, 0, 0.7597]], "relaxed_in": "r²SCAN+U+rVV10 (U = 2.5 eV on Fe)", "starting_structure": "a measured one from the Crystallography Open Database"}, "ground_state": {"method": "r²SCAN+U+rVV10", "program": "dft", "energy_above_hull_meV_per_atom": 0, "magnetic_order": "antiferromagnetic"}, "notes_on_the_results": {"notes": ["None of the figures below is given as a value, since r²SCAN loses the gap that the crystal has in its ground state.", "Spin–orbit coupling is added to the collinear state by second variation. In r²SCAN the spin moments within atomic spheres are Fe ±3.59, Br ±0.13 μB. This calculation leaves out the U, so its moments and gap differ from the ground state's.", "The easiest direction comes out as [−0.14 0 1]. Spins along b cost 0.249 meV per magnetic atom more, and along [1 0 0.16], the hardest, 0.257. The barrier between the first two is K = 0.52 MJ/m³, to within about 0.02 from the k-points and their smearing.", "Orbital moments within atomic spheres, in second variation, with the spins along [−0.14 0 1] and then along b, and positive where parallel to the atom's spin: Fe 0.079 and 0.065; Br 0.004 and 0.003 μB.", "In the calculated order, spins are parallel out to 3.79 Å, and opposed in all of the Fe–Fe pairs at 6.22 Å and in none at 6.49 Å. The real crystal's pattern can be another.", "The remaining notes are on the crystal's structure and ground state.", "The crystal's relaxation began in space group P-3m1 with 3 atoms in the primitive cell, and didn't keep that symmetry."]}, "run_times": {"this_property": ["r²SCAN single point with force-theorem magnetic anisotropy, 2 runs (6 atoms, spin-polarised): 29 s (60 k-points) and 36 s (98 k-points) on 4 vCPUs (AMD EPYC).", "r²SCAN single point with force-theorem magnetic anisotropy, 2 runs (6 atoms, 240 k-points, spin-polarised): 28 s and 1.7 min (1,920-point k-mesh for the non-self-consistent bands) on 16 vCPUs (AMD EPYC).", "pymatgen, Ewald sums of magnetic dipoles: 1 s on 4 vCPUs (AMD EPYC).", "Together these used 39 vCPU-minutes."]}}